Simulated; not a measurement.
{"series": "Core levels after adsorption of compounds of Ta on amorphous InGaZnO₄ with 6.9 OH per nm²", "what_changes": "the ligands", "about": "These values are gathered from the members' own records, and the series may have further members that aren't given here. A pair of members is compared in the methods that have both. The methods disagree on it if two put it in opposite orders, each by more than any stated margin, and it's otherwise too close to tell if one is within that margin. Signs are counted likewise. A percentage is null where the mean size is within the margin. Agreement between methods doesn't show that they're right.", "quantities": [{"quantity": "Ta 4f7/2 binding energy from the clean face's vacuum level, in eV", "methods_and_checks": ["Plane-wave PAW DFT in VASP 6.6.1, as the difference of total energies with and without a core hole, corrected on a surface for the hole's periodic images. Each functional takes the same structure, which r²SCAN+rVV10 in our DFT code relaxed, mostly from a learned potential's proposal. Each element's binding energies are tied to one measured line, so the functionals' agreement on their size shows little, and it's their changes between members that test them. The runs have a frozen core, and on our test molecules r²SCAN's 2p shifts of Al, Si, P and S were on average 6 to 7% larger than all-electron PySCF's, by up to 0.6 eV, and some metals' were off by as large a share or more. A small shift whose initial- and final-state parts nearly cancel can be off by a larger one. A member with unlike atoms of an element gives the sort that its note names. Unless the quantity names an element, that atom can be of another element from one member to the next, as the one that binds comes first. Outside metals each face has its own zero, its vacuum level, so a change of binding energy between faces includes that of their potentials, and spectra wouldn't show it as it stands. Members can differ in their site and coverage, and their own records have the known errors."], "members": [{"member": "TaCl5", "note": "4f7/2 of Ta in TaCl5, bonded to 5 Cl, and to O of the surface; its own record has a doubt; its sort is unchecked against measurements. Its energy was slow to settle, probably as electrons drifted into a level that the hole pulls down, so every functional's value may include some or all of that transfer.", "r²SCAN": 31.36, "HSE06": 31.44, "PBEsol": 30.73}, {"member": "Ta(NMe2)5", "note": "4f7/2 of Ta in Ta(NMe2)5, bonded to 5 N, and to O of the surface; its sort is unchecked against measurements", "r²SCAN": 29.55, "HSE06": 29.57, "PBEsol": 28.95}], "agreement": {"margin": 0.1, "all methods": {"on_each_member's_sign": {"agree": 2, "disagree": 0}, "on_each_pair's_order": {"agree": 1, "disagree": 0}}, "HSE06 against r²SCAN": {"on_each_member's_sign": {"agree": 2, "disagree": 0}, "on_each_pair's_order": {"agree": 1, "disagree": 0}, "mean_difference": 0.05, "mean_absolute_difference_as_percent_of_the_mean_size": 0.2, "mean_absolute_difference_in_changes_between_members_as_percent_of_their_mean_size": 3.3}, "PBEsol against r²SCAN": {"on_each_member's_sign": {"agree": 2, "disagree": 0}, "on_each_pair's_order": {"agree": 1, "disagree": 0}, "mean_difference": -0.615, "mean_absolute_difference_as_percent_of_the_mean_size": 2.0, "mean_absolute_difference_in_changes_between_members_as_percent_of_their_mean_size": 1.7}}}, {"quantity": "shift of the named atom's line from the free molecule's, in eV", "methods_and_checks": ["Plane-wave PAW DFT in VASP 6.6.1, as the difference of total energies with and without a core hole, corrected on a surface for the hole's periodic images. Each functional takes the same structure, which r²SCAN+rVV10 in our DFT code relaxed, mostly from a learned potential's proposal. Each element's binding energies are tied to one measured line, so the functionals' agreement on their size shows little, and it's their changes between members that test them. The runs have a frozen core, and on our test molecules r²SCAN's 2p shifts of Al, Si, P and S were on average 6 to 7% larger than all-electron PySCF's, by up to 0.6 eV, and some metals' were off by as large a share or more. A small shift whose initial- and final-state parts nearly cancel can be off by a larger one. A member with unlike atoms of an element gives the sort that its note names. Unless the quantity names an element, that atom can be of another element from one member to the next, as the one that binds comes first. Outside metals each face has its own zero, its vacuum level, so a change of binding energy between faces includes that of their potentials, and spectra wouldn't show it as it stands. Members can differ in their site and coverage, and their own records have the known errors."], "members": [{"member": "TaCl5", "note": "4f7/2 of Ta in TaCl5, bonded to 5 Cl, and to O of the surface; counted from free TaCl5's Ta bonded to 5 Cl; its own record has a doubt; its sort is unchecked against measurements. Its energy was slow to settle, probably as electrons drifted into a level that the hole pulls down, so every functional's value may include some or all of that transfer.", "r²SCAN": -2.49, "HSE06": -2.41, "PBEsol": -2.52}, {"member": "Ta(NMe2)5", "note": "4f7/2 of Ta in Ta(NMe2)5, bonded to 5 N, and to O of the surface; counted from free Ta(NMe2)5's Ta bonded to 5 N; its sort is unchecked against measurements", "r²SCAN": 0.17, "HSE06": 0.23, "PBEsol": 0.05}], "agreement": {"margin": 0.1, "all methods": {"on_each_member's_sign": {"agree": 1, "disagree": 0, "too_close_to_tell": 1}, "on_each_pair's_order": {"agree": 1, "disagree": 0}}, "HSE06 against r²SCAN": {"on_each_member's_sign": {"agree": 2, "disagree": 0}, "on_each_pair's_order": {"agree": 1, "disagree": 0}, "mean_difference": 0.07, "mean_absolute_difference_as_percent_of_the_mean_size": 5.3, "mean_absolute_difference_in_changes_between_members_as_percent_of_their_mean_size": 0.8}, "PBEsol against r²SCAN": {"on_each_member's_sign": {"agree": 1, "disagree": 0, "too_close_to_tell": 1}, "on_each_pair's_order": {"agree": 1, "disagree": 0}, "mean_difference": -0.075, "mean_absolute_difference_as_percent_of_the_mean_size": 5.6, "mean_absolute_difference_in_changes_between_members_as_percent_of_their_mean_size": 3.4}}}, {"quantity": "shift from the substrate's own line, of a surface atom that the species has changed, in eV", "methods_and_checks": ["Plane-wave PAW DFT in VASP 6.6.1, as the difference of total energies with and without a core hole, corrected on a surface for the hole's periodic images. Each functional takes the same structure, which r²SCAN+rVV10 in our DFT code relaxed, mostly from a learned potential's proposal. Each element's binding energies are tied to one measured line, so the functionals' agreement on their size shows little, and it's their changes between members that test them. The runs have a frozen core, and on our test molecules r²SCAN's 2p shifts of Al, Si, P and S were on average 6 to 7% larger than all-electron PySCF's, by up to 0.6 eV, and some metals' were off by as large a share or more. A small shift whose initial- and final-state parts nearly cancel can be off by a larger one. A member with unlike atoms of an element gives the sort that its note names. Unless the quantity names an element, that atom can be of another element from one member to the next, as the one that binds comes first. Outside metals each face has its own zero, its vacuum level, so a change of binding energy between faces includes that of their potentials, and spectra wouldn't show it as it stands. Members can differ in their site and coverage, and their own records have the known errors."], "members": [{"member": "TaCl5", "note": "3d5/2 of surface In bonded to 5 O, and to Cl of the species; its sort is unchecked against measurements", "r²SCAN": 0.46, "HSE06": 0.47, "PBEsol": 0.45}, {"member": "Ta(NMe2)5", "note": "1s of surface O bonded to H and Ga, and to Ta of the species; its sort is unchecked against measurements", "r²SCAN": 1.67, "HSE06": 1.71, "PBEsol": 1.49}], "agreement": {"margin": 0.1, "all methods": {"on_each_member's_sign": {"agree": 2, "disagree": 0}, "on_each_pair's_order": {"agree": 1, "disagree": 0}}, "HSE06 against r²SCAN": {"on_each_member's_sign": {"agree": 2, "disagree": 0}, "on_each_pair's_order": {"agree": 1, "disagree": 0}, "mean_difference": 0.025, "mean_absolute_difference_as_percent_of_the_mean_size": 2.3, "mean_absolute_difference_in_changes_between_members_as_percent_of_their_mean_size": 2.5}, "PBEsol against r²SCAN": {"on_each_member's_sign": {"agree": 2, "disagree": 0}, "on_each_pair's_order": {"agree": 1, "disagree": 0}, "mean_difference": -0.095, "mean_absolute_difference_as_percent_of_the_mean_size": 8.9, "mean_absolute_difference_in_changes_between_members_as_percent_of_their_mean_size": 14.0}}}]}